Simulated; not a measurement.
{"formula": "Zr4IrCu", "space_group": "P4/mmm", "property": "orbital make-up of the electronic states", "method": {"name": "r²SCAN, with Löwdin's projections of the states", "program": "our DFT code", "known_error": "In our tests on 61 crystals, our DFT code and VASP agreed within 0.05 eV on a centre and 1 point on a share nine times in ten, but another choice of orbitals often changes a share by 10 to 60% of itself, and typically moves a centre by 0.1 eV, or by 0.3 for an early metal's d and 0.7 for a metal's p."}, "notes": ["Our DFT code projects the states on free atoms' orbitals, made orthogonal by Löwdin's method, and our own script averages over energy, so counts and shares are approximate.", "A shell's centre is the mean energy of the middle 80% of its filled states, over all its element's atoms, and its marks are the means around their 10% and 90% points. Its count includes its share of the bonds, so a formally empty shell has one too.", "Energies are from the Fermi level, and states are counted down to −12 eV, or −17 for Zr 4d. A shell may have gaps between its marks, so its centre is a mean and needn't be a level. Weight in a distant band can pull a mark far out, and the centre too.", "Densities of states are of both spins, and are converged to about 5%, except beside narrow peaks and in dips. Those at the Fermi level are averaged over about 0.1 eV, so beside a steep edge they take in its tail.", "The rest of the states lies in shells that aren't named, such as most elements' outer s, or in no orbital, as between the atoms. Most metals' empty p shells aren't projected on, so their neighbours' counts and shares take in part of that weight.", "These states are calculated without spin–orbit coupling, which would split Ir 5d."], "caution": "The crystal's structure or ground state is in some doubt; see the notes after the results.", "values": {"filled_shells": {"Zr 4d": {"electrons_per_atom": 3.1, "centre_eV": -1.8, "lower_mark_eV": -4.1, "upper_mark_eV": -0.4}, "Ir 5d": {"electrons_per_atom": 8.0, "centre_eV": -3.32, "lower_mark_eV": -4.4, "upper_mark_eV": -1.4}, "Cu 3d": {"electrons_per_atom": 9.7, "centre_eV": -3.32, "lower_mark_eV": -3.8, "upper_mark_eV": -2.5}}, "states_at_the_fermi_level_per_eV_per_atom": 0.62, "mean_states_per_eV_per_atom_in_ranges_from_the_fermi_level": {"−1.5 to 0 eV": 0.99, "−0.3 to 0 eV": 0.57, "0 to 0.3 eV": 0.65, "0 to 1.5 eV": 0.84}, "shares_at_the_fermi_level_percent": {"Zr 4d": 58, "Ir 5d": 19, "Cu 3d": 3, "the rest": 21}, "states_at_the_fermi_level_per_eV_per_atom_of_its_element": {"Zr 4d": 0.53, "Ir 5d": 0.71, "Cu 3d": 0.11}}, "structure": {"cell": {"a": 3.277, "c": 10.879}, "sites": [["Zr", "2g", 0, 0, 0.3434], ["Zr", "2h", 0.5, 0.5, 0.1515], ["Ir", "1a", 0, 0, 0], ["Cu", "1d", 0.5, 0.5, 0.5]], "relaxed_in": "r²SCAN", "starting_structure": "a guess, made by putting other elements into a structure that a learned potential had relaxed, and scaling its cell"}, "ground_state": {"method": "r²SCAN", "program": "our DFT code", "energy_above_hull_meV_per_atom": 68, "magnetic_order": "ferromagnetic", "kind_of_order_is_decided_in_this_method": false}, "notes_on_the_results": {"notes": ["Within 1.5 eV of the Fermi level the density of states, per eV and atom and averaged over about 0.1 eV, is highest (1.78) at −0.60 eV. It stays above half of that from −1.03 to −0.38 eV. Within 1.5 eV of the Fermi level it is lowest (0.55) at −0.15 eV.", "The remaining notes are on the crystal's structure and ground state.", "Another structure of this formula, one from Alexandria in space group I422, lies 48 meV per atom below the crystal.", "The magnetic order is undecided, since the lowest states are too close to rank with confidence. DFT often gives a metal weak moments that the real one lacks, so this one's may not be real."]}, "run_times": {"this_property": ["Our DFT code, r²SCAN single point with density of states, 3 runs (6 atoms, 2,400-point k-mesh for the density of states, spin-polarised): from 29 s (484 k-points) to 41 s (1,280 k-points) on 16 vCPUs (Intel Xeon), summing to 1.7 min."]}}